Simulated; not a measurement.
{"formula": "NpPu2F11", "space_group": "Ibam", "property": "orbital make-up of the electronic states", "method": {"name": "r²SCAN+U (U = 1 eV on Np and 1 eV on Pu), with Löwdin's projections of the states", "program": "dft", "known_error": "We haven't tested it with a U on an f shell, and without a U another choice of orbitals often changes a share by 10 to 60% of itself, and typically moves a centre by 0.1 eV, or by 0.3 for an early metal's d and 0.7 for a metal's p."}, "notes": ["The DFT code projects the states on free atoms' orbitals, made orthogonal by Löwdin's method, and our own script averages over energy, so counts and shares are approximate.", "A shell's centre is the mean energy of the middle 80% of its filled states, over all its element's atoms, and its marks are the means around their 10% and 90% points. Its count includes its share of the bonds, so a formally empty shell has one too.", "What a shell has below the lowest energy that is counted, as in the 2s bands of N, O and F, is left out, so its count can be short.", "Energies are from the Fermi level, and states are counted down to −12 eV. A shell may have gaps between its marks, so its centre is a mean and needn't be a level. Weight in a distant band can pull a mark far out, and the centre too.", "The U lowers the filled states of the shell that it acts on and raises the empty ones, so these figures depend on its size.", "In reality the 5f states of Np and Pu are much changed by spin–orbit coupling and by correlation, which are left out, so their figures are only a rough guide.", "Densities of states are of both spins, and are converged to about 5%, except beside narrow peaks and in dips. Those at the Fermi level are averaged over about 0.1 eV, so beside a steep edge they take in its tail.", "The rest of the states lies in shells that aren't named, such as most elements' outer s, or in no orbital, as between the atoms. Most metals' empty p shells aren't projected on, so their neighbours' counts and shares take in part of that weight.", "The d shells of Np and Pu are wide enough to take in part of the neighbours' states, so their weight in the filled states and at the Fermi level can be too high.", "The remaining notes are on the crystal's structure and ground state.", "The ground state's moments on neptunium and plutonium are the spins alone, without the orbital moments that spin–orbit coupling brings. The real moments on neptunium and plutonium, and their order, may be quite different, or they may vanish.", "r²SCAN+U can choose the wrong magnetic order, or give one to a crystal that really has none."], "caution": "The crystal's structure or ground state is in some doubt; see the notes after the results.", "values": {"filled_shells": {"Np 6d": {"electrons_per_atom": 1.1, "centre_eV": -6.32, "lower_mark_eV": -6.9, "upper_mark_eV": -5.3}, "Np 5f": {"electrons_per_atom": 3.5, "centre_eV": -2.81, "lower_mark_eV": -5.6, "upper_mark_eV": -2.0}, "Pu 6d": {"electrons_per_atom": 1.0, "centre_eV": -5.98, "lower_mark_eV": -6.9, "upper_mark_eV": -4.8}, "Pu 5f": {"electrons_per_atom": 4.8, "centre_eV": -2.19, "lower_mark_eV": -5.1, "upper_mark_eV": -0.9}, "F 2p": {"electrons_per_atom": 5.5, "centre_eV": -5.21, "lower_mark_eV": -6.6, "upper_mark_eV": -4.2}}, "states_at_the_fermi_level_per_eV_per_atom": 0.43, "mean_states_per_eV_per_atom_in_ranges_from_the_fermi_level": {"−1.5 to 0 eV": 0.048, "−0.3 to 0 eV": 0.24, "0 to 0.3 eV": 0.24, "0 to 1.5 eV": 0.51}, "shares_at_the_fermi_level_percent": {"Pu 5f": 94, "F 2p": 3, "Np 5f": 1, "the rest": 2}, "states_at_the_fermi_level_per_eV_per_atom_of_its_element": {"Np 6d": 0.004, "Np 5f": 0.061, "Pu 6d": 0.004, "Pu 5f": 2.84, "F 2p": 0.018}}, "structure": {"cell": {"a": 8.351, "b": 10.629, "c": 10.992}, "sites": [["Np", "4a", 0, 0, 0.25], ["Pu", "8j", 0.1425, 0.3188, 0], ["F", "4d", 0.5, 0, 0], ["F", "8j", 0.1275, 0.7164, 0], ["F", "16k", 0.091, 0.17, 0.144], ["F", "16k", 0.2135, 0.0661, 0.3625]], "relaxed_in": "r²SCAN+U (U = 1 eV on Np and 1 eV on Pu)", "starting_structure": "a calculated one from the Alexandria database"}, "ground_state": {"method": "r²SCAN+U", "program": "dft", "energy_above_hull_meV_per_atom": 49, "magnetic_order": "ferromagnetic", "kind_of_order_is_decided_in_this_method": false}, "notes_on_the_results": {"notes": ["Within 1.5 eV of the Fermi level the density of states, per eV and atom and averaged over about 0.1 eV, is highest (1.08) at +1.05 eV. It stays above half of that from +0.93 to +1.48 eV. Unaveraged, it is under 0.002, as in a gap or a very light band, from about −1.58 to −0.18 eV.", "The remaining notes are on the crystal's structure and ground state.", "The magnetic order is undecided, since the lowest states are too close to rank with confidence.", "The electrons with a U may settle in several states, and this is the lowest that a search found in this cell.", "The ground state's Fermi level lies about 0.1 eV above a gap of about 1.4 eV, with 2 electrons between them for every 28 atoms.", "The crystal comes out as a metal with its U, which suits insulators: a U favours moments, and an order of charges or orbitals that would open a gap can be missed."]}, "run_times": {"this_property": ["r²SCAN+U single point with density of states (28 atoms, 6×6×6 k-mesh, 10×10×10 k-mesh for the density of states, spin-polarised): 10 min on 16 vCPUs (Intel Xeon)."]}}